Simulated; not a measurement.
{"material": "amorphous SiO₂/largely crystalline HfO₂ with an oxide layer of 75% Sn and 25% Tm", "family": "dipole layers between amorphous silica and largely crystalline hafnia", "design": {"dopant": "Sn", "codopant": "Tm", "share": 25}, "added_cations_1e14_per_cm2": {"Sn": 5.44, "Tm": 1.81}, "method": "Learned potentials made this structure. NEP89 quenched the two films, and PET-MAD relaxed them, and then, with every mass set to 25 u, melted the middle of the stack at 5000 K, held it at 3200 K for 4.5 ps, cooled it to 1400 K in 9 ps and then to 100 K, and relaxed it. r²SCAN in our DFT code at 500 eV (PAW, Γ point, dipole correction) then relaxed it for up to 12 steps, towards 0.12 eV/Å. Atoms tagged 0 stayed where the potentials put them, and those tagged 2 moved as one body. The undoped stacks' and crystalline oxides' values were calculated beforehand in our DFT code, with the same PAW files. A threshold shift is the vacuum step of a blank, which is the same stack with a layer of HfO₂, less this stack's. The learned potential is poor for open 4f shells, so it melted Lu in place of Tm, and only the DFT relaxation tells the two apart. There Tm is trivalent, with its 4f electrons held in the core, so their levels are left out of the gap.", "check_against_measurements": "This method missed its check: for six elements, differences between mean shifts were 0.32 V off, where 0.25 was allowed and predicting no change gives 0.44. That supports a large change's direction, and not its size. The other quantities are unchecked. No measured shift was compared for Sn. No measured shift was compared for Tm.", "limits": "There is no silicon channel, gate metal or fixed charge, and the layer was put at the interface by hand. The potentials have no explicit long-range electrostatics. PET-MAD's energies favour large dipoles more than r²SCAN's do, so it probably exaggerates differences between layers. The slab's free faces can set its gap. The melt's height is fixed by an assumed volume for each oxide, which the added thickness mostly repeats.", "note": "This is one small glass. Its step scatters from glass to glass by 0.6 to 1.2 V, depending on the layer, so only the mean of many is a prediction. A state's shares are as our DFT code divides it among the atoms, and another division would give other shares.", "caution": "Some of these results are doubtful; see the notes after them.", "zero_of_the_shifts": "The blank only adds HfO₂ to HfO₂, which should shift nothing, yet its vacuum step lies 0.26 ± 0.05 V from that of the stack with no layer, for an unknown cause. So the zero of these shifts is unsure by about that much, and those from the blank were mostly more negative than the measured ones. This layer's mean shift is negative from the blank and positive from the stack with no layer, so the calculation doesn't show which way it moves a threshold.", "threshold_shift_of_all_cells_V": {"mean": -0.07, "standard_error": 0.075, "cells": 117, "mean_from_the_stack_with_no_layer": 0.19}, "r2SCAN": {"vacuum_step_hafnia_less_silica_eV": -1.486, "slab_gap_eV": 3.084, "highest_filled_state_shares": {"O": 0.96, "Si": 0.0, "Hf": 0.04, "Sn": 0.0, "Tm": 0.0}, "lowest_empty_state_shares": {"O": 0.58, "Si": 0.01, "Hf": 0.04, "Sn": 0.35, "Tm": 0.02}, "threshold_shift_V": 0.024, "largest_force_left_eV_per_angstrom": 0.191, "dopants": {"Sn": {"effective_coordination_number": 5.1, "oxygen_bond_angstrom": 2.038, "share_of_its_oxygens_on_Si": 0.14, "share_of_its_oxygens_on_Hf": 0.48}, "Tm": {"effective_coordination_number": 5.33, "oxygen_bond_angstrom": 2.217, "share_of_its_oxygens_on_Si": 0.09, "share_of_its_oxygens_on_Hf": 0.27}}, "Si_O_Si_bridges": 46, "oxygens_on_one_Si": 4, "O_O_bonds": 0}, "structure_from_the_learned_potentials": {"cell_angstrom": [10.5, 10.5, 29.0], "elements": "O Si O O O O O O O O O O O Si Si Si O O Si Si O O O O Si Si O Si Si O Si O Si O O O O Si O Si Si O O O Si O O O O O Si O O O O O O O Si O Si O Si O O Si Si Si Si O O O Hf O O Hf Hf O O O O O O O O O O O O Hf O O O Hf O Hf O O O O O O Hf O Hf O O Hf Hf Hf O O Hf O O O Hf Hf O O O O Hf O Hf Hf O Hf O Hf O Hf O O Hf Hf O O O Hf O O O Hf O Sn O Tm Sn O Sn O O Sn O Sn O O O O O Sn Tm O O O O", "tags": "01100111000100001100110111110001100100111000001010010110000111100011001111121122222111212221111211212221112211212222112211212122112221122211121211111111111111111111111", "positions_angstrom": [[9.02, 7.674, 5.905], [8.451, 7.907, 12.083], [3.306, 6.96, 10.479], [6.569, 7.898, 8.515], [5.704, 0.952, 7.557], [3.378, 8.856, 12.261], [7.361, 6.722, 12.295], [2.759, 1.901, 9.172], [7.184, 9.766, 5.968], [5.627, 4.313, 5.339], [6.888, 3.154, 7.224], [1.295, 3.049, 10.922], [9.786, 10.264, 5.865], [10.114, 6.482, 6.244], [3.222, 9.884, 6.186], [6.782, 3.162, 5.596], [9.945, 7.363, 12.408], [2.008, 6.627, 12.74], [4.653, 4.762, 6.605], [9.652, 3.538, 5.88], [5.738, 6.159, 10.234], [0.838, 6.329, 10.4], [3.261, 10.345, 7.738], [5.834, 2.324, 9.598], [6.026, 5.979, 11.806], [2.229, 6.2, 9.567], [2.116, 10.14, 10.244], [0.582, 6.302, 12.012], [9.175, 4.836, 8.502], [6.327, 1.685, 5.105], [5.993, 0.391, 6.033], [7.056, 10.393, 9.809], [3.269, 10.264, 11.457], [0.166, 2.249, 5.738], [3.303, 5.57, 6.181], [0.045, 4.803, 12.378], [5.41, 5.811, 7.571], [2.508, 6.942, 6.598], [4.628, 0.015, 10.585], [5.251, 3.119, 12.07], [7.653, 8.972, 9.207], [2.224, 7.022, 8.19], [3.272, 8.268, 6.105], [9.987, 6.098, 7.836], [8.67, 9.215, 6.396], [1.891, 0.118, 5.564], [8.375, 8.314, 10.503], [4.352, 3.371, 7.442], [6.108, 1.709, 11.892], [10.084, 5.055, 5.433], [0.534, 0.724, 6.268], [9.66, 4.252, 9.911], [1.067, 7.062, 5.886], [3.081, 0.915, 12.559], [6.236, 4.386, 11.99], [8.748, 9.251, 8.017], [8.274, 3.358, 5.024], [9.363, 3.619, 7.463], [5.638, 2.512, 8.03], [3.909, 3.308, 11.192], [5.962, 0.903, 10.449], [4.722, 6.556, 12.605], [10.318, 3.611, 11.226], [4.597, 10.316, 5.465], [0.81, 0.624, 7.897], [6.348, 6.304, 8.771], [2.669, 3.201, 10.124], [3.36, 7.258, 12.061], [2.168, 0.381, 8.787], [7.698, 5.417, 8.766], [8.154, 9.114, 13.103], [2.607, 4.632, 9.324], [0.155, 7.566, 18.717], [8.857, 1.127, 18.365], [7.176, 8.926, 20.4], [1.932, 0.748, 23.543], [1.918, 10.253, 19.864], [1.716, 3.767, 18.186], [3.681, 7.147, 23.975], [3.68, 9.954, 23.916], [7.179, 9.956, 23.923], [7.182, 1.898, 23.974], [3.681, 4.705, 23.921], [7.289, 3.638, 20.27], [8.94, 3.68, 18.229], [0.206, 8.816, 20.338], [8.921, 4.751, 21.967], [1.914, 1.176, 18.291], [8.93, 7.473, 22.16], [8.93, 0.751, 23.546], [5.43, 9.999, 21.962], [3.738, 6.04, 20.088], [5.383, 6.33, 18.146], [5.479, 10.165, 19.853], [0.152, 0.819, 20.122], [1.931, 5.999, 23.548], [0.195, 6.136, 20.203], [7.091, 9.06, 16.152], [8.92, 10.0, 21.962], [0.299, 1.858, 16.489], [7.179, 4.707, 23.929], [5.43, 4.751, 21.966], [5.432, 0.75, 23.547], [3.66, 8.383, 16.731], [5.523, 5.103, 19.808], [5.661, 8.84, 18.343], [3.681, 1.895, 23.973], [0.182, 3.336, 22.448], [0.055, 2.231, 18.707], [1.971, 5.058, 19.853], [1.929, 4.747, 21.965], [9.503, 2.505, 12.008], [3.683, 8.585, 22.445], [1.932, 2.22, 22.156], [5.431, 7.472, 22.162], [1.928, 9.996, 21.96], [3.809, 7.535, 18.444], [8.986, 5.027, 19.837], [0.179, 9.955, 23.913], [0.182, 7.147, 23.973], [3.571, 8.821, 20.113], [3.713, 0.841, 20.002], [0.182, 8.584, 22.444], [3.448, 2.76, 16.377], [7.181, 3.341, 22.45], [8.806, 10.14, 19.851], [7.182, 7.149, 23.976], [3.682, 3.336, 22.447], [0.137, 3.573, 20.271], [7.125, 2.351, 18.612], [0.183, 1.896, 23.972], [8.93, 6.001, 23.551], [5.433, 2.223, 22.162], [7.299, 6.181, 19.709], [7.279, 7.406, 17.916], [5.432, 6.0, 23.552], [8.931, 2.224, 22.159], [0.18, 4.705, 23.919], [9.275, 6.214, 18.064], [3.724, 2.335, 18.567], [3.44, 3.508, 20.237], [1.931, 7.47, 22.158], [10.397, 4.431, 15.618], [7.181, 8.59, 22.448], [8.38, 1.19, 14.561], [1.581, 3.468, 16.173], [7.069, 0.903, 20.056], [9.907, 2.752, 14.006], [3.477, 1.691, 14.385], [7.13, 2.968, 16.615], [6.712, 2.378, 14.755], [4.906, 3.092, 13.695], [5.374, 0.911, 14.913], [8.493, 4.618, 16.355], [1.935, 6.581, 18.358], [1.217, 10.487, 16.518], [5.361, 1.007, 18.055], [10.347, 9.512, 15.474], [8.895, 8.724, 18.385], [8.071, 3.858, 14.419], [1.322, 9.237, 18.087], [8.473, 9.733, 14.944], [5.065, 9.875, 16.454], [5.39, 3.55, 18.561], [1.709, 2.763, 14.274], [2.904, 0.146, 15.543], [7.426, 6.237, 16.311]]}, "structure_after_r2SCAN": {"cell_angstrom": [10.5, 10.5, 29.0], "elements": "O Si O O O O O O O O O O O Si Si Si O O Si Si O O O O Si Si O Si Si O Si O Si O O O O Si O Si Si O O O Si O O O O O Si O O O O O O O Si O Si O Si O O Si Si Si Si O O O Hf O O Hf Hf O O O O O O O O O O O O Hf O O O Hf O Hf O O O O O O Hf O Hf O O Hf Hf Hf O O Hf O O O Hf Hf O O O O Hf O Hf Hf O Hf O Hf O Hf O O Hf Hf O O O Hf O O O Hf O Sn O Tm Sn O Sn O O Sn O Sn O O O O O Sn Tm O O O O", "tags": "01100111000100001100110111110001100100111000001010010110000111100011001111121122222111212221111211212221112211212222112211212122112221122211121211111111111111111111111", "positions_angstrom": [[9.02, 7.674, 5.905], [8.366, 7.717, 12.029], [3.314, 6.816, 10.47], [6.569, 7.898, 8.515], [5.704, 0.952, 7.557], [3.389, 8.792, 12.184], [7.432, 6.395, 12.191], [2.716, 1.878, 9.194], [7.184, 9.766, 5.968], [5.627, 4.313, 5.339], [6.888, 3.154, 7.224], [1.141, 2.93, 10.937], [9.786, 10.264, 5.865], [10.114, 6.482, 6.244], [3.222, 9.884, 6.186], [6.782, 3.162, 5.596], [9.905, 7.376, 12.413], [1.991, 6.626, 12.725], [4.653, 4.762, 6.605], [9.652, 3.538, 5.88], [5.725, 6.048, 10.222], [0.796, 6.455, 10.383], [3.261, 10.345, 7.738], [5.816, 2.294, 9.607], [5.976, 5.832, 11.798], [2.159, 6.182, 9.552], [2.06, 10.012, 10.151], [0.552, 6.331, 11.989], [9.175, 4.836, 8.502], [6.327, 1.685, 5.105], [5.993, 0.391, 6.033], [7.042, 10.361, 9.852], [3.201, 10.158, 11.336], [0.166, 2.249, 5.738], [3.303, 5.57, 6.181], [0.038, 4.839, 12.324], [5.41, 5.811, 7.571], [2.508, 6.942, 6.598], [4.564, -0.034, 10.492], [4.983, 2.999, 12.135], [7.651, 8.957, 9.209], [2.224, 7.022, 8.19], [3.272, 8.268, 6.105], [9.987, 6.098, 7.836], [8.67, 9.215, 6.396], [1.891, 0.118, 5.564], [8.324, 8.217, 10.482], [4.352, 3.371, 7.442], [5.915, 1.619, 11.929], [10.084, 5.055, 5.433], [0.534, 0.724, 6.268], [9.653, 4.277, 9.916], [1.067, 7.062, 5.886], [2.861, 0.827, 12.362], [5.97, 4.257, 12.117], [8.748, 9.251, 8.017], [8.274, 3.358, 5.024], [9.363, 3.619, 7.463], [5.638, 2.512, 8.03], [3.742, 3.289, 11.17], [5.899, 0.861, 10.434], [4.746, 6.563, 12.607], [10.218, 3.612, 11.275], [4.597, 10.316, 5.465], [0.81, 0.624, 7.897], [6.348, 6.304, 8.771], [2.497, 3.166, 10.133], [3.361, 7.19, 12.03], [2.168, 0.381, 8.787], [7.698, 5.417, 8.766], [7.813, 8.819, 13.048], [2.402, 4.586, 9.321], [-0.706, 6.841, 18.526], [8.042, 0.357, 18.12], [6.305, 8.178, 20.169], [1.076, 0.017, 23.35], [1.086, 9.54, 19.704], [0.97, 3.002, 18.074], [2.825, 6.416, 23.782], [2.825, 9.223, 23.722], [6.324, 9.225, 23.73], [6.327, 1.166, 23.781], [2.826, 3.973, 23.728], [6.488, 2.907, 20.083], [8.183, 2.902, 18.064], [-0.693, 8.086, 20.174], [8.066, 4.02, 21.774], [1.219, 0.389, 18.095], [8.074, 6.741, 21.966], [8.075, 0.019, 23.352], [4.574, 9.268, 21.769], [2.868, 5.384, 19.901], [4.444, 5.66, 17.953], [4.661, 9.454, 19.649], [-0.665, 0.107, 19.897], [1.076, 5.268, 23.355], [-0.649, 5.421, 20.017], [6.353, 8.519, 15.955], [8.064, 9.268, 21.768], [-0.273, 1.107, 16.28], [6.323, 3.976, 23.736], [4.574, 4.02, 21.773], [4.577, 0.018, 23.354], [2.514, 8.185, 16.753], [4.653, 4.41, 19.626], [4.768, 8.144, 18.058], [2.825, 1.164, 23.78], [-0.674, 2.604, 22.254], [-0.744, 1.457, 18.432], [1.127, 4.349, 19.685], [1.073, 4.015, 21.772], [9.279, 2.546, 11.971], [2.827, 7.853, 22.251], [1.076, 1.489, 21.963], [4.576, 6.741, 21.969], [1.073, 9.264, 21.767], [2.898, 6.881, 18.273], [8.181, 4.249, 19.657], [-0.677, 9.223, 23.72], [-0.674, 6.416, 23.78], [2.734, 8.095, 19.933], [2.926, 0.134, 19.876], [-0.674, 7.853, 22.25], [2.79, 2.158, 16.28], [6.326, 2.609, 22.257], [7.986, 9.399, 19.647], [6.327, 6.417, 23.783], [2.826, 2.604, 22.254], [-0.685, 2.829, 20.065], [6.336, 1.658, 18.418], [-0.673, 1.164, 23.779], [8.074, 5.27, 23.358], [4.578, 1.491, 21.968], [6.466, 5.421, 19.437], [6.36, 6.718, 17.761], [4.576, 5.269, 23.358], [8.076, 1.492, 21.966], [-0.676, 3.974, 23.725], [8.52, 5.383, 17.816], [2.932, 1.63, 18.443], [2.639, 2.837, 20.084], [1.075, 6.738, 21.965], [9.723, 3.756, 15.566], [6.325, 7.858, 22.254], [7.786, 0.634, 14.56], [0.902, 2.801, 16.069], [6.26, 0.171, 19.846], [9.333, 2.135, 13.962], [2.942, 1.335, 14.275], [6.339, 2.454, 16.495], [6.141, 1.835, 14.634], [4.486, 2.786, 13.702], [4.764, 0.428, 14.772], [7.811, 4.056, 16.262], [1.094, 5.869, 18.128], [0.822, 9.612, 16.359], [4.563, 0.317, 17.863], [9.743, 8.768, 15.482], [8.021, 7.932, 18.214], [7.514, 3.281, 14.351], [0.364, 8.546, 18.029], [7.904, 9.188, 14.974], [4.3, 9.337, 16.205], [4.586, 2.844, 18.429], [1.144, 2.327, 14.134], [2.301, -0.365, 15.156], [6.585, 5.59, 16.168]]}, "notes_on_the_results": {"known_limit": "Where our DFT code holds a lanthanide's 4f shell in the core, it uses pslibrary's PAW files with an added f projector. That projector was set by agreement with VASP, so a repeat in VASP isn't wholly independent. "}, "run_times": ["melt and quench of 2 cells with the learned potential PET-MAD, 64 runs (167 atoms): 2,134 to 5,450 s each on 4 vCPUs (AMD EPYC, Intel Xeon).", "r²SCAN relaxation in our DFT code, 127 runs (167 atoms): 148 to 1,973 s each on 16 vCPUs (AMD EPYC, Intel Xeon).", "HSE06 single point in our DFT code, 4 runs (167 atoms): 492 to 807 s each on 16 vCPUs (AMD EPYC)."]}